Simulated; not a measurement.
{"formula": "CoRuZnSn", "space_group": "F-43m", "property": "Bader charges", "method": {"name": "r²SCAN, with Bader's analysis of the density", "program": "our DFT code", "known_error": "In our tests on over 100 crystals, our DFT code's and VASP's mean charges of an element differed by 0.01 e in the median, and by about 0.3 e at most, in perchlorates, where our DFT code's match a calculation with all the electrons."}, "notes": ["A Bader charge is not an oxidation state: in a salt it's usually smaller, and in an alloy it also counts how the atoms share the space.", "Our own script averages the atoms' charges, and gives any maximum of the density on a bond between two like atoms of a non-metal or metalloid to those atoms.", "Electrons between the atoms, as in an electride, count as an atom's unless the density has a maximum there.", "The values leave out spin–orbit coupling.", "The remaining notes are on the crystal's structure and ground state.", "r²SCAN puts the magnetic metals Cr, Fe and Co too low in energy beside many of their compounds, so one that has been made can seem unstable, most of all where that element is among its competing phases."], "caution": "The crystal's structure or ground state is in some doubt; see the notes after the results.", "structure": {"cell": {"a": 6.116}, "sites": [["Co", "4a", 0, 0, 0], ["Ru", "4b", 0.5, 0.5, 0.5], ["Zn", "4c", 0.25, 0.25, 0.25], ["Sn", "4d", 0.75, 0.75, 0.75]], "relaxed_in": "r²SCAN", "starting_structure": "a calculated one from the Open Quantum Materials Database"}, "values": {"mean_charges_e": {"Co": -0.07, "Ru": -0.77, "Zn": 0.36, "Sn": 0.48}, "mean_basin_volumes_Å3": {"Co": 12.6, "Ru": 17.6, "Zn": 11.4, "Sn": 15.7}}, "ground_state": {"method": "r²SCAN", "program": "our DFT code", "energy_above_hull_meV_per_atom": 127, "magnetic_order": "antiferromagnetic"}, "notes_on_the_results": {"notes": ["The remaining notes are on the crystal's structure and ground state.", "Only some starts reach its moments, and DFT often gives such a metal moments that the real one lacks, so this one's may not be real."]}, "run_times": {"this_property": ["Our DFT code, r²SCAN single point with Bader charges (8 atoms, 864 k-points, spin-polarised): 28 s on 16 vCPUs (AMD EPYC)."]}}